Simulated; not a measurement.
{"formula": "PbS2", "space_group": "Pa-3", "property": "Seebeck coefficient against doping and temperature", "of": {"carriers": "holes"}, "method": {"name": "Boltzmann equation at a constant relaxation time, on HSE06's bands with spin–orbit coupling, as our own script fitted them to its levels and r²SCAN's", "program": "The DFT code and BoltzTraP2 26.3.1", "known_error": "In our tests on 16 doped crystals with gaps under 1 eV in r²SCAN, it missed 66 measured coefficients by 20 μV/K in the median, and nine in ten by under 70."}, "notes": ["BoltzTraP2 interpolated the bands from 67 k-points that symmetry leaves distinct, and misses further points near the edges by about 2 meV.", "Each mass is that of one parabolic band with as many holes and the same conductivity or Seebeck coefficient. Those are of the holes alone, and count the undoped crystal's own among them.", "While one sign of carrier conducts, the coefficient depends on how the relaxation time changes with energy, and not on its length. The second set of values has scattering in proportion to the density of states, which in doped crystals missed measurements by more, nearly always falling short, and sometimes had the wrong sign.", "Doping only moves the Fermi level in the static crystal's bands, which is crude at 10²¹ per cm³. Phonon drag and polarons are left out, and whether the crystal can be so doped or so heated isn't calculated.", "The remaining notes are on the crystal's structure and ground state.", "Without spin–orbit coupling, the gap in r²SCAN+rVV10 of a compound of Pb, Bi or Po can be far wider than the real one, as it is in PbTe and Bi₂Te₃.", "With spin–orbit coupling a gap in r²SCAN+rVV10 is usually too narrow, so it needn't be nearer the real one than the gap without."], "caution": "Some of these results are doubtful; see the notes after them.", "values": {"net_doping_per_cm3": [1e+18, 1e+19, 1e+20, 1e+21], "seebeck_coefficient_microvolt_per_K": {"300 K": [383, 198, 78, null], "600 K": [496, 302, 139, null], "900 K": [547, 366, 186, 70]}, "seebeck_coefficient_with_scattering_by_density_of_states_microvolt_per_K": {"300 K": [320, 137, 39, null], "600 K": [417, 225, 78, null], "900 K": [473, 285, 116, 12]}, "conductivity_over_relaxation_time_1e18_per_ohm_m_s": {"300 K": [0.1, 1.0, 8.8, null], "600 K": [0.093, 0.92, 8.4, null], "900 K": [0.089, 0.84, 7.9, 58]}, "undoped_seebeck_coefficient_microvolt_per_K": {"600 K": 563, "900 K": 427}, "undoped_seebeck_coefficient_with_scattering_by_density_of_states_microvolt_per_K": {"600 K": 664, "900 K": 524}, "undoped_conductivity_over_relaxation_time_1e18_per_ohm_m_s": {"600 K": 0.00034, "900 K": 0.02}, "undoped_carriers_of_each_sign_per_cm3": {"600 K": 2900000000000000.0, "900 K": 2e+17}, "fermi_level_below_the_valence_band_top_eV": {"300 K": [-0.05, 0.02, 0.15, null], "600 K": [-0.16, -0.04, 0.13, null], "900 K": [-0.3, -0.12, 0.1, 0.49]}, "conductivity_mass_in_electron_masses": {"300 K": [0.27, 0.28, 0.32, null], "600 K": [0.3, 0.31, 0.33, null], "900 K": [0.33, 0.33, 0.36, 0.49]}, "seebeck_mass_in_electron_masses": {"300 K": [0.42, 0.44, 0.59, null], "600 K": [0.51, 0.52, 0.59, null], "900 K": [0.57, 0.57, 0.61, 0.8]}, "highest_power_factor_over_relaxation_time_1e10_W_per_m_K2_s": {"300 K": 5.4, "600 K": 16, "900 K": 30}, "doping_at_that_power_factor_per_cm3": {"300 K": 9e+19, "600 K": 1e+20, "900 K": 3e+20}, "seebeck_coefficient_at_that_power_factor_microvolt_per_K": {"300 K": 84, "600 K": 123, "900 K": 128}, "with_a_coefficient_of_at_least_100_microvolt_per_K": {"highest_power_factor_over_relaxation_time_1e10_W_per_m_K2_s": {"300 K": 5.3}, "doping_at_that_power_factor_per_cm3": {"300 K": 6e+19}, "seebeck_coefficient_at_that_power_factor_microvolt_per_K": {"300 K": 101}}, "gap_of_these_bands_eV": 1.0}, "structure": {"cell": {"a": 6.885}, "sites": [["Pb", "4a", 0, 0, 0], ["S", "8c", 0.4128, 0.4128, 0.4128]], "relaxed_in": "r²SCAN+rVV10", "starting_structure": "a calculated one from the Open Quantum Materials Database"}, "ground_state": {"method": "r²SCAN+rVV10", "program": "dft", "energy_above_hull_meV_per_atom": 73, "magnetic_order": "none"}, "notes_on_the_results": {"notes": ["The bands are r²SCAN's, corrected by a fit to HSE06's own levels at 46 k-points. Near the edges the fit misses a point that is left out of it by about 8 meV, on average.", "The bands have a gap of 1.00 eV, against a gap of 0.71 eV in r²SCAN with spin–orbit coupling.", "Within 0.3 eV of their top, the valence bands have maxima at Γ (one valley, shared by 2 bands) and at Γ (one valley, 0.09 eV lower).", "The undoped crystal's own electrons and holes change the coefficient by 10 μV/K or more up to 10¹⁸ per cm³ at 900 K, and the second set's often at heavier doping and lower temperature too. Those values hang on the gap, and on giving electrons and holes the same relaxation time.", "The undoped values hang on the gap, and the coefficient above all on the assumption that electrons and holes have the same relaxation time. At 600 K they hold only for a perfect crystal, since a real one's defects can outnumber so few carriers. At 300 K the gap is too wide for the sums to give them.", "A null Seebeck coefficient at one doping is where the Fermi level would lie over 0.5 eV beyond the gap, which wasn't calculated.", "The highest power factor is sought among the dopings of 10¹⁷ to 10²¹ per cm³ that give the coefficient the carriers' own sign, and leave the Fermi level within 0.5 eV of the gap. At 300 K its coefficient is under 100 μV/K in size, so the carriers' own conduction of heat would leave a poor thermoelectric.", "The remaining notes are on the crystal's structure and ground state.", "Another structure of this formula, one from the Materials Project in space group I4/mcm, lies 46 meV per atom below the crystal."]}, "run_times": {"this_property": ["r²SCAN single point, 2 runs (12 atoms): 6 s (32 k-points) and 8 s (128 k-points) on 4 vCPUs (AMD EPYC).", "r²SCAN single point with band energies, 3 runs (12 atoms, 5×5×5 k-mesh): from 5 s (bands at 7 k-points) to 14 s (bands at 35 k-points) on 4 vCPUs (AMD EPYC), summing to 27 s.", "r²SCAN+SOC single point with band energies, 5 runs (12 atoms, 54 k-points): from 7 s (bands at 8 k-points) to 27 s (bands at 86 k-points) on 16 vCPUs, summing to 59 s.", "Gaussian-process model of a hybrid's correction to the bands, 4 runs: 1 to 2 s each on 4 vCPUs (AMD EPYC), summing to 7 s.", "HSE06+SOC single point with band energies, 4 runs (12 atoms, 3×3×3 k-mesh, light settings): from 75 s (bands at 9 k-points) to 90 s (bands at 12 k-points) on 16 vCPUs (AMD EPYC), summing to 5.5 min.", "BoltzTraP2, band interpolation and Boltzmann transport (12 atoms, 7 bands, 67 irreducible k-points): 3 s on 4 vCPUs (AMD EPYC).", "BoltzTraP2, band interpolation and search for valleys (12 atoms, 7 bands, 67 irreducible k-points): 2 s on 4 vCPUs (AMD EPYC).", "Together these used 1.8 vCPU-hours."]}}